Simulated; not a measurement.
{"formula": "LaPd4In2Ga", "space_group": "R-3m", "property": "electric field gradients and quadrupole couplings", "method": {"name": "r²SCAN", "program": "our DFT code", "known_error": "In our tests on 74 crystals, 83 quadrupole couplings of various elements lay typically 10% from the measured ones, and within 25% four times in five, though small ones can be far off."}, "notes": ["The gradients are for atoms at rest. Vzz is the tensor's principal value of largest size. A coupling is the size of eQVzz/h, for the isotope's tabulated quadrupole moment Q (Stone, IAEA, INDC(NDS)-0833, 2021). A site's number counts its element's sites in the structure's order.", "Spin–orbit coupling is left out, which can move the gradients at and beside In. In our tests it moved some heavy elements' by next to nothing, and Bi's in Bi₂Se₃ by over half."], "caution": "Some of these results are doubtful; see the notes after them.", "structure": {"cell": {"a": 4.501, "c": 26.623}, "sites": [["La", "3a", 0, 0, 0], ["Pd", "6c", 0, 0, 0.137], ["Pd", "6c", 0, 0, 0.4043], ["In", "6c", 0, 0, 0.2419], ["Ga", "3b", 0, 0, 0.5]], "relaxed_in": "r²SCAN", "starting_structure": "a calculated one from the Alexandria database"}, "values": {"sites": {"La": {"Vzz_1e21_V_per_m2": -4.19, "asymmetry": 0.0, "isotope": "139La", "quadrupole_coupling_size_MHz": 20.9, "highest_NQR_line_MHz": 4.48}, "Pd1": {"Vzz_1e21_V_per_m2": 0.85, "asymmetry": 0.0, "isotope": "105Pd", "quadrupole_coupling_size_MHz": 13.6, "highest_NQR_line_MHz": 4.08}, "Pd2": {"Vzz_1e21_V_per_m2": 2.73, "asymmetry": 0.0, "isotope": "105Pd", "quadrupole_coupling_size_MHz": 43.5, "highest_NQR_line_MHz": 13.1}, "In": {"Vzz_1e21_V_per_m2": 8.09, "asymmetry": 0.0, "isotope": "115In", "quadrupole_coupling_size_MHz": 151, "highest_NQR_line_MHz": 25.2}, "Ga": {"Vzz_1e21_V_per_m2": 0.05, "asymmetry": 0.0, "Vzz_axis": "along c (towards a neighbouring Pd)", "isotope": "69Ga", "quadrupole_coupling_size_MHz": 0.226, "highest_NQR_line_MHz": 0.113}}}, "ground_state": {"method": "r²SCAN", "program": "our DFT code", "energy_above_hull_meV_per_atom": 83, "magnetic_order": "none"}, "notes_on_the_results": {"notes": ["At Ga, a coarser mesh of k-points changes the gradient by 10%.", "By Löwdin's projections, Ga's p orbital along the axis of Vzz holds 0.67 electrons, and the two across it 0.74 each on average. These counts move charge from anions to cations, so they compare only between sites with like neighbours, and to about 0.03 electron. In our tests an imbalance of under 0.2 electron followed the gradient poorly.", "The gradient at Pd1 and Pd2 is what is left of large parts that cancel. In our repeats of gradients over 0.3 × 10²¹ V/m² that passed our other checks, our DFT code's and VASP's sizes differed by over a quarter at 3 of 36 sites of Pd and 12 of 55 of Pt.", "At La, Pd1, Pd2 and In, a coarser mesh of k-points may change the gradient by up to a quarter, or by 0.04 × 10²¹ V/m² where it is small."]}, "run_times": {"this_property": ["Our DFT code, r²SCAN single point with electric field gradients, 2 runs (8 atoms): 11 s (1,372 k-points) and 17 s (2,916 k-points) on 16 vCPUs (AMD EPYC).", "Our DFT code, r²SCAN single point (8 atoms, 722 k-points): 23 s on 4 vCPUs (AMD EPYC).", "Together these used 9.0 vCPU-minutes."]}}